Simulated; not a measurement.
{"formula": "WMo2", "space_group": "C2/m", "property": "plasma frequency and Fermi velocity", "method": {"name": "r²SCAN", "program": "The DFT code and BoltzTraP2 26.3.1", "known_error": "In our tests on 28 metals, its plasma frequencies missed the measured ones by 13% in the median and were mostly too high, most of all in the magnets Fe and FeSn, at 1.7 and 2.6 times the measured."}, "notes": ["BoltzTraP2 interpolated the bands from 14930 irreducible k-points. The sums over the Fermi surface are at 300 K, without spin–orbit coupling. The plasma frequency is Drude's, unscreened. All electrons are taken to have one mean free path λ, which isn't calculated. Correlations that make electrons heavier are left out."], "structure": {"cell": {"a": 9.983, "b": 3.156, "c": 6.314, "beta": 108.43}, "sites": [["W", "4i", 0.1663, 0, 0.0835], ["Mo", "4i", 0.167, 0, 0.5833], ["Mo", "4i", 0.4994, 0, 0.2501]], "relaxed_in": "r²SCAN", "starting_structure": "a calculated one from the Alexandria database"}, "values": {"plasma_frequency_eV": 7.63, "rms_fermi_velocity_1e5_m_per_s": 8.45, "resistivity_times_mean_free_path_1e-16_ohm_m2": 7.56, "lowest_plasma_frequency_eV": 7.49, "highest_plasma_frequency_eV": 7.74, "resistivity_times_mean_free_path_along_best_axis_1e-16_ohm_m2": 7.18, "resistivity_times_mean_free_path_along_worst_axis_1e-16_ohm_m2": 7.87}, "ground_state": {"method": "r²SCAN", "program": "dft", "energy_above_hull_meV_per_atom": 9, "magnetic_order": "none"}, "notes_on_the_results": {"notes": ["The plasma frequency is 7.74 eV at 13° from the normal to the bc plane, 7.65 along b and 7.49 at 13° from c, with a root mean square of 7.63. On their own k-mesh, these sums have 0.49 states per eV and atom at the Fermi level.", "The resistivity times λ is 7.18 × 10⁻¹⁶ Ω m² at 10° from the normal to the bc plane, 7.67 along b and 7.87 at 10° from c, with a harmonic mean of 7.56."]}, "run_times": {"this_property": ["r²SCAN single point with band energies, 20 runs (6 atoms, 525 k-points): from 9 s (bands at 239 k-points) to 51 s (bands at 1,493 k-points) on 16 vCPUs, summing to 6.0 min.", "BoltzTraP2, band interpolation and Boltzmann transport, 3 runs (6 atoms, 9 bands): from 24 s (239 irreducible k-points) to 33 s (1,598 irreducible k-points) on 4 vCPUs (AMD EPYC), summing to 83 s.", "BoltzTraP2, band interpolation and Boltzmann transport, 2 runs (6 atoms, 9 bands): 53 s (4,606 irreducible k-points) and 12 min (14,930 irreducible k-points) on 32 vCPUs.", "Together these used 8.3 vCPU-hours."]}}